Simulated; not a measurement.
{"formula": "TiTaO4", "space_group": "Cmmm", "property": "surface energy and work function", "of": {"face": "(0 1 0)", "termination": "O, with TiTaO2 at 1.32 Å beneath it as cut"}, "method": {"name": "r²SCAN on a slab", "program": "dft", "known_error": "In our r²SCAN tests on four faces of Fe and Ni, work functions were 0.25 to 1.0 eV too low, and Fe's mean surface energy matched measurement; other magnets' are untested."}, "notes": ["The slab was started in the crystal's magnetic order, and no other was tried at the face.", "The surface stress is rough: in our test on one face of a metal, it went from 0.8 to 1.9 N/m with the mesh and the thickness.", "The moments are sizes, for each element's outermost atoms, however deep those lie. Each is within a sphere whose radius is about 0.4 of its atom's shortest bond, so a change in that bond at the face changes the value by that alone.", "The cut breaks 10.0 Ti–O (2.05 Å) bonds per nm², for the two new faces together.", "The slab's atoms weren't shaken in DFT, so any distortion that orders the orbitals at the face may have been missed. In our tests with a U on six faces whose ions have a choice of orbitals, shaking lowered two surface energies, by 12 and 23%.", "The slab is bare and stoichiometric. A learned potential (PET-OMat) chose its cut and starting positions, from which r²SCAN relaxed it. A reconstruction may have been missed, and no other thickness was tried.", "The values leave out spin–orbit coupling.", "The remaining notes are on the crystal's structure and ground state.", "Without a U, r²SCAN can turn an insulating oxide or halide with moments into a metal.", "r²SCAN can give a metal moments that are too large, or that the real one lacks, and can choose the wrong order."], "caution": "Some of these results are doubtful; see the notes after them.", "values": {"surface_energy_J_per_m2": 0.61, "work_function_eV": 4.16, "tensile_surface_stress_averaged_over_directions_N_per_m": 1.7, "outer_atoms_move_out_from_slab_middle_A": {"O": 0.04}, "moment_within_spheres_of_topmost_atoms_μB": {"Ti": 0.53}, "their_moment_within_spheres_in_the_crystal_μB": {"Ti": 0.49}}, "structure": {"cell": {"a": 6.589, "b": 6.741, "c": 3.033}, "sites": [["Ti", "2a", 0, 0, 0], ["Ta", "2c", 0.5, 0, 0.5], ["O", "4h", 0.1976, 0, 0.5], ["O", "4i", 0, 0.3042, 0]], "relaxed_in": "r²SCAN", "starting_structure": "a calculated one from the Alexandria database", "slab": {"atoms": 24, "thickness_A": 13.5, "surface_cell": {"a": 3.03, "b": 6.59, "gamma": 90.0}}}, "ground_state": {"method": "r²SCAN", "program": "dft", "energy_above_hull_meV_per_atom": 30, "magnetic_order": "ferromagnetic"}, "notes_on_the_results": {"notes": ["In r²SCAN+U (U = 1.4 eV on Ti) the crystal has a gap of 0.24 eV. Here it's relaxed and cut without the U, which our slabs keep only for closed shells, or for magnets with a clear gap. The slab's d or f electrons may still have settled in other orbitals than the crystal's, which isn't checked directly.", "The remaining notes are on the crystal's structure and ground state.", "The crystal lies 30 meV per atom above another structure of this formula, one from the Materials Project in space group I4_1md."]}, "run_times": {"this_property": ["The learned potential PET-OMat, first guess at the structure, which DFT may not use (6 atoms): 7 s on 4 vCPUs (Intel Xeon).", "The learned potential PET-OMat, screening and relaxations of candidate slabs, 3 runs (at most 96 atoms): from 50 s (1 face) to 5.5 min (13 faces) on 16 vCPUs (AMD EPYC), summing to 7.2 min.", "r²SCAN relaxation in a fixed cell, 3 runs (spin-polarised, cell with vacuum): from 50 s (24 atoms, 72 k-points, 7 steps) to 1.8 min (24 atoms, 72 k-points, 10 steps) on 16 vCPUs (AMD EPYC), summing to 3.5 min.", "r²SCAN single point, 6 runs (spin-polarised): from 18 s (6 atoms, 3,024 k-points) to 61 s (18 atoms, 216 k-points, cell with vacuum) on 16 vCPUs (AMD EPYC), summing to 3.5 min.", "Together these used 3.8 vCPU-hours.", "These runs were for 3 cuts of its faces together."]}}